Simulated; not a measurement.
{"formula": "CaPb3I2Br6", "space_group": "C2/m", "property": "orbital make-up of the electronic states", "method": {"name": "r²SCAN+rVV10, with Löwdin's projections of the states", "program": "our DFT code", "known_error": "In our tests on 61 crystals, our DFT code and VASP agreed within 0.05 eV on a centre and 1 point on a share nine times in ten, but another choice of orbitals often changes a share by 10 to 60% of itself, and typically moves a centre by 0.1 eV, or by 0.3 for an early metal's d and 0.7 for a metal's p."}, "notes": ["Our DFT code projects the states on free atoms' orbitals, made orthogonal by Löwdin's method, and our own script averages over energy, so counts and shares are approximate.", "A shell's centre is the mean energy of the middle 80% of its filled states, over all its element's atoms, and its marks are the means around their 10% and 90% points. Its count includes its share of the bonds, so a formally empty shell has one too.", "Energies are from the valence-band top, and states are counted down to −17 eV. A shell may have gaps between its marks, so its centre is a mean and needn't be a level. Weight in a distant band can pull a mark far out, and the centre too.", "The shares of the highest filled and the lowest empty state are means over any states that are degenerate with them. Those within 0.3 eV can differ, since a flatter band nearby can outweigh that state.", "The rest of the states lies in shells that aren't named, such as most elements' outer s, or in no orbital, as between the atoms. Most metals' empty p shells aren't projected on, so their neighbours' counts and shares take in part of that weight.", "The empty d shell of Ca is projected on for the shares, and not for the counts.", "The d shell of Ca is wide enough to take in part of the neighbours' states, so its weight in the filled states can be too high.", "These states are calculated without spin–orbit coupling, which would split Br 4p, I 5p and Pb 6p.", "The remaining notes are on the crystal's structure and ground state.", "Without spin–orbit coupling, the gap in r²SCAN+rVV10 of a halide of Tl or Pb is typically about 10% too narrow.", "With spin–orbit coupling a gap in r²SCAN+rVV10 is usually too narrow, so it needn't be nearer the real one than the gap without."], "structure": {"cell": {"a": 15.416, "b": 8.593, "c": 6.77, "beta": 93.35}, "sites": [["Ca", "2a", 0, 0, 0], ["Pb", "2d", 0, 0.5, 0.5], ["Pb", "4e", 0.25, 0.25, 0], ["I", "4i", 0.3184, 0, 0.6984], ["Br", "4i", 0.162, 0, 0.2331], ["Br", "8j", 0.077, 0.2403, 0.7603]], "relaxed_in": "r²SCAN+rVV10", "starting_structure": "a calculated one from the Alexandria database"}, "values": {"filled_shells": {"Pb 6s": {"electrons_per_atom": 2.0, "centre_eV": -6.68, "lower_mark_eV": -8.2, "upper_mark_eV": -0.8}, "Pb 6p": {"electrons_per_atom": 1.4, "centre_eV": null, "lower_mark_eV": null, "upper_mark_eV": -1.6}, "I 5p": {"electrons_per_atom": 5.3, "centre_eV": -1.24, "lower_mark_eV": -3.1, "upper_mark_eV": -0.3}, "Br 4p": {"electrons_per_atom": 5.5, "centre_eV": -1.86, "lower_mark_eV": -3.0, "upper_mark_eV": -0.9}}, "shares_within_0.3_eV_of_the_valence_band_top_percent": {"I 5p": 52, "Br 4p": 28, "Pb 6s": 16, "Pb 6p": 1, "Ca 3d": 1, "the rest": 1}, "shares_within_0.3_eV_of_the_conduction_band_bottom_percent": {"Pb 6p": 75, "Br 4p": 6, "I 5p": 4, "Ca 3d": 1, "the rest": 14}, "shares_of_the_highest_filled_state_percent": {"I 5p": 50, "Br 4p": 29, "Pb 6s": 19, "Ca 3d": 1, "Pb 6p": 1, "the rest": 1}, "shares_of_the_lowest_empty_state_percent": {"Pb 6p": 80, "I 5p": 4, "Br 4p": 3, "the rest": 13}}, "ground_state": {"method": "r²SCAN+rVV10", "program": "our DFT code", "energy_above_hull_meV_per_atom": 47, "magnetic_order": "none"}, "notes_on_the_results": {"notes": ["Part of Pb 6p lies far down, among the s bands, which pull its lower mark down to −13.1 eV, and can pull its centre too, which comes out at −3.61 eV, so neither is given as a value."]}, "run_times": {"this_property": ["Our DFT code, r²SCAN+rVV10 single point with density of states, 2 runs (12 atoms, 4×4×4 k-mesh, 8×8×8 k-mesh for the density of states): 49 to 76 s each on 16 vCPUs (Intel Xeon).", "Of these, the runs added for the analysis of the shells (methods run: r²SCAN+rVV10) used 13 vCPU-minutes.", "Of these, the runs added for the analysis of the band edges (methods run: r²SCAN+rVV10) used 20 vCPU-minutes.", "A calculation may also rest on runs that weren't added for it."]}}